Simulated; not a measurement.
{"formula": "SrCaF4", "space_group": "I4_1/amd", "property": "relaxed structure and formation energy", "method": {"name": "r²SCAN", "program": "dft", "known_error": "On oxides and halides in our tests, it missed measured formation enthalpies by 0.07 eV per atom and volumes by 1% on average. Its competing phases and elements may have used any of our builds. Put on one zero, their energies agreed within 0.13 meV per atom in nine of ten, but about one magnetic run in fifty ended in another state."}, "notes": ["A learned potential took the relaxation's first steps, and DFT finished it. No distortion of lower symmetry was looked for, except any that an order of spins or orbitals brings, so the crystal may be unstable against one.", "The hull is built from a list of measured and predicted phases of these elements, in the same method. Most of those were relaxed by a learned potential and then loosely by DFT, which in a few left the potential's cell as it was.", "The formation energy is relative to fcc Sr (ferromagnetic in r²SCAN, unlike the real metal; the moments lower that metal by about 8 meV per Sr atom), fcc Ca and F₂ molecules.", "Our list of phases has no other structure of this formula, so none was compared.", "The gap of a halide in r²SCAN is typically 25 to 35% too narrow, by our tests."], "structure": {"origin_choice": 2, "cell": {"a": 5.629, "c": 11.193}, "sites": [["Sr", "4a", 0, 0.75, 0.125], ["Ca", "4b", 0, 0.25, 0.375], ["F", "16f", 0.2638, 0, 0]], "relaxed_in": "r²SCAN", "before_relaxation": {"source": "a calculated one from the Alexandria database", "space_group": "I4_1/amd", "origin_choice": 2, "cell": {"a": 5.698, "c": 11.335}, "sites": [["Sr", "4a", 0, 0.75, 0.125], ["Ca", "4b", 0, 0.25, 0.375], ["F", "16f", 0.2632, 0, 0]]}}, "values": {"formation_energy_eV_per_atom": -4.229, "energy_above_hull_meV_per_atom": 14, "cohesive_energy_eV_per_atom": 5.46, "band_gap_eV": 7.75, "gap_is_direct": true, "least_direct_gap_eV": 7.75, "density_g_per_cm3": 3.82, "volume_Å3_per_atom": 14.78, "magnetic_order": "none", "dimensions_of_bonding": 3, "is_polar": false, "nearest_neighbours_Å": {"Ca–F": 2.39, "Sr–F": 2.48}, "neighbours": {"Sr": "8 F at 2.48 Å [SrF₈ cube]", "Ca": "8 F at 2.39 Å [CaF₈ cube]", "F": "2 Ca at 2.39 Å and 2 Sr at 2.48 Å"}, "shortest_distances_of_other_pairs_Å": {"Sr–Sr": 3.97, "Sr–Ca": 3.97, "Ca–Ca": 3.97}, "lowest_mixture_of_other_formulas": [{"formula": "CaF2", "space_group": "Fm-3m", "share_of_atoms": 0.5, "formation_energy_eV_per_atom": -4.245, "structure_is_from": "the Materials Project"}, {"formula": "SrF2", "space_group": "Fm-3m", "share_of_atoms": 0.5, "formation_energy_eV_per_atom": -4.24, "structure_is_from": "the Materials Project"}], "energy_above_that_mixture_meV_per_atom": 14}, "notes_on_the_results": {"notes": ["Through its 8 F, Sr shares edges with 4 Sr and 8 Ca. Through its 8 F, Ca shares edges with 8 Sr and 4 Ca.", "The relaxed crystal is itself among the listed phases, one from Alexandria.", "No moments survive from a start with parallel spins.", "The band gap is direct, at Γ."]}, "run_times": {"relaxation_and_ground_state": ["The learned potential PET-MAD, first guess at the structure, which DFT may not use (12 atoms): 12 s on 4 vCPUs (AMD EPYC).", "r²SCAN single point, 2 runs (12 atoms): 8 s (245 k-points) and 10 s (75 k-points, spin-polarised) on 4 vCPUs (AMD EPYC).", "r²SCAN relaxation (12 atoms, 75 k-points, 5 steps): 10 s on 4 vCPUs (AMD EPYC).", "r²SCAN single point with band energies, 2 runs (12 atoms, 75 k-points): 7 s (bands at 11 k-points) and 13 s (bands at 38 k-points) on 4 vCPUs (AMD EPYC).", "Together these used 4.0 vCPU-minutes."]}}